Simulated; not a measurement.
{"formula": "NbMoSe4", "space_group": "P-6m2", "property": "electric field gradients and quadrupole couplings", "method": {"name": "r²SCAN+rVV10", "program": "dft", "known_error": "In our tests on 74 crystals, none a known magnet or with a U, 83 quadrupole couplings lay typically 10% from the measured ones, but small ones can be far off, and in four salts with nearly degenerate d orbitals Fe's Mössbauer splittings were mostly 1.6 to 3 times too large."}, "notes": ["The gradients are for atoms at rest. Vzz is the tensor's principal value of largest size. A coupling is the size of eQVzz/h, for the isotope's tabulated quadrupole moment Q (Stone, IAEA, INDC(NDS)-0833, 2021). A site's number counts its element's sites in the structure's order.", "The remaining notes are on the crystal's structure and ground state.", "r²SCAN+rVV10 can give a metal moments that are too large, or that the real one lacks, and can choose the wrong order."], "caution": "Some of these results are doubtful; see the notes after them.", "structure": {"cell": {"a": 3.385, "c": 13.02}, "sites": [["Nb", "1a", 0, 0, 0], ["Mo", "1d", "1/3", "2/3", 0.5], ["Se", "2g", 0, 0, 0.3748], ["Se", "2h", "1/3", "2/3", 0.1303]], "relaxed_in": "r²SCAN+rVV10", "starting_structure": "a calculated one from the Open Quantum Materials Database"}, "values": {"sites": {"Nb": {"Vzz_1e21_V_per_m2": -7.64, "asymmetry": 0.03, "Vzz_axis": "along c", "isotope": "93Nb", "quadrupole_coupling_size_MHz": 59.1, "highest_NQR_line_MHz": 9.85}, "Mo": {"Vzz_1e21_V_per_m2": -8.1, "asymmetry": 0.0, "isotope": "95Mo", "quadrupole_coupling_size_MHz": 4.31, "highest_NQR_line_MHz": 1.29}, "Se1": {"Vzz_1e21_V_per_m2": -10.8, "asymmetry": 0.0}, "Se2": {"Vzz_1e21_V_per_m2": -5.61, "asymmetry": 0.04}}}, "ground_state": {"method": "r²SCAN+rVV10", "program": "dft", "energy_above_hull_meV_per_atom": 16, "magnetic_order": "antiferromagnetic"}, "notes_on_the_results": {"notes": ["By Löwdin's projections, Nb's d orbitals hold 4.12 electrons, and dxy + dx²−y² − (dxz + dyz)/2 − dz² is −0.03, with z along the axis of Vzz. These counts move charge from anions to cations, so they compare only between sites with like neighbours, and to about 0.03 electron. A positive imbalance makes Vzz more positive, but uneven p orbitals, which aren't counted, often outweigh it.", "At Mo, Se1 and Se2, a coarser mesh of k-points may change the gradient by up to a quarter, or by 0.04 × 10²¹ V/m² where it is small.", "The gradients are those of the magnetic state, whose order, uneven filling of the orbitals or slight distortion can give a site a gradient or an asymmetry that the structure's symmetry forbids. Where it makes a site's atoms differ, the largest is given. Vzz runs from −5.61 to −5.14 at Se2. An NQR line leaves out the hyperfine field of that order, which would split it.", "The remaining notes are on the crystal's structure and ground state.", "In its magnetic order, a distortion shifts atoms by up to 0.01 Å, which is averaged out in the structure that is given.", "The ground state's bands, in r²SCAN+rVV10, touch or overlap only slightly, and that functional can close a real gap."]}, "run_times": {"this_property": ["r²SCAN+rVV10 single point with electric field gradients, 2 runs (24 atoms, spin-polarised): 3.6 min (180 k-points) and 7.5 min (400 k-points) on 16 vCPUs (AMD EPYC).", "r²SCAN+rVV10 single point (24 atoms, 256 k-points, spin-polarised): 6.6 min on 16 vCPUs (AMD EPYC).", "Together these used 4.7 vCPU-hours."]}}